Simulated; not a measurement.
{"formula": "Ba2Ag2NiO2Se2", "space_group": "I4/mmm", "property": "surface energy and band edges", "of": {"face": "(1 0 3)", "termination": "half a plane of OSe2, with BaAg at 0.90 Å beneath it as cut"}, "method": {"name": "r²SCAN on a slab, with HSE06 for the band edges that are marked so", "program": "dft", "known_error": "Magnets with a gap are untested, and on ten faces of other crystals ionisation energies were on average 0.8 eV too low in r²SCAN and 0.4 eV off in HSE06, and up to 1.7 and 1.1 too low."}, "notes": ["The slab was started in the crystal's magnetic order, and no other was tried at the face.", "The band edges are the crystal's own, and leave out the face's states in the gap.", "The moments are sizes, for each element's outermost atoms, however deep those lie. Each is within a sphere whose radius is about 0.4 of its atom's shortest bond, so a change in that bond at the face changes the value by that alone.", "The cut leaves half of one plane on each side, and a face that ends in a whole plane can have very different values.", "The slab's atoms weren't shaken in DFT, so any distortion that orders the orbitals at the face may have been missed. In our tests with a U on six faces whose ions have a choice of orbitals, shaking lowered two surface energies, by 12 and 23%.", "The slab is bare and stoichiometric. A learned potential (PET-OMat) chose its cut and starting positions, from which r²SCAN relaxed it, with its middle held. A reconstruction may have been missed.", "The remaining notes are on the crystal's structure and ground state.", "r²SCAN can choose the wrong magnetic order, or give one to a crystal that really has none."], "caution": "Some of these results are doubtful; see the notes after them.", "structure": {"cell": {"a": 4.218, "c": 20.013}, "sites": [["Ag", "4d", 0, 0.5, 0.25], ["Ba", "4e", 0, 0, 0.4143], ["Ni", "2a", 0, 0, 0], ["O", "4c", 0, 0.5, 0], ["Se", "4e", 0, 0, 0.161]], "relaxed_in": "r²SCAN", "starting_structure": "a calculated one from the Open Quantum Materials Database", "slab": {"atoms": 90, "thickness_A": 17.8, "surface_cell": {"a": 8.44, "b": 12.03, "gamma": 79.9}}}, "values": {"surface_energy_J_per_m2": 0.7, "ionisation_energy_eV": 4.71, "electron_affinity_eV": 4.18, "ionisation_energy_hse06_eV": 5.04, "electron_affinity_hse06_eV": 3.52, "gap_at_face_eV": 0.39, "filled_surface_states_above_valence_top_eV": 0.14, "tensile_surface_stress_averaged_over_directions_N_per_m": -0.8, "outer_atoms_move_out_from_slab_middle_A": {"Se": {"least": 0.03, "greatest": 0.32}, "O": -0.51}, "moment_within_spheres_of_topmost_atoms_μB": {"Ni": 1.37}, "their_moment_within_spheres_in_the_crystal_μB": {"Ni": 1.54}}, "ground_state": {"method": "r²SCAN", "program": "dft", "energy_above_hull_meV_per_atom": 62, "magnetic_order": "antiferromagnetic"}, "notes_on_the_results": {"notes": ["Those differ slightly, which adds to the error of any difference between the runs, and can by itself fail a check.", "Relaxing forms new Ag–Ag bonds of 3.00 Å in place of severed ones.", "It moves Ag atoms by up to 1.4 Å, so the values are of a face that has rearranged, and may no longer end as it was cut.", "The surface stress isn't converged with thickness: a thinner slab gives -0.6 N/m.", "The cut breaks 8.0 Ag–Se (2.76 Å), 8.0 Ba–O (2.72 Å), 8.0 Ba–Se (3.34 Å) and 2.0 Ni–O (2.11 Å) bonds per nm², besides 4.0 Ag–Ag (2.98 Å) and 2.0 Ni–Se (3.22 Å) contacts, for the two new faces together.", "Another cut of this face gives 0.62 J/m², as the mean of its two sides.", "Another cut of this face, which the learned potential puts about as low or lower, wasn't calculated to the end or failed a check.", "The remaining notes are on the crystal's structure and ground state.", "Without a U, the gap in r²SCAN of a compound with moments on an open d shell can be several times too narrow."]}, "run_times": {"this_property": ["The learned potential PET-OMat, first guess at the structure, which DFT may not use (18 atoms): 12 s on 4 vCPUs (AMD EPYC).", "The learned potential PET-OMat, screening and relaxations of candidate slabs, 4 runs: from 57 s (at most 96 atoms, 1 face) to 3.7 min (at most 96 atoms, 11 faces) on 16 vCPUs, summing to 9.7 min.", "r²SCAN relaxation in a fixed cell, 10 runs (spin-polarised, cell with vacuum): from 80 s (36 atoms, 16 k-points, 5 steps) to 8.8 min (90 atoms, 6 k-points, 6 steps) on 16 vCPUs (AMD EPYC), summing to 47 min.", "r²SCAN single point, 20 runs (spin-polarised): from 23 s (36 atoms, 9 k-points, cell with vacuum) to 17 min (90 atoms, 12 k-points, cell with vacuum) on 16 vCPUs, summing to 81 min.", "r²SCAN single point, 2 runs (90 atoms, 35 k-points, spin-polarised, cell with vacuum): 20 to 21 min each on 32 vCPUs (AMD EPYC).", "r²SCAN single point with band energies, 5 runs (spin-polarised): from 23 s (18 atoms, 75 k-points, bands at 1 k-point) to 12 min (108 atoms, 8 k-points, bands at 17 k-points, cell with vacuum) on 16 vCPUs, summing to 30 min.", "r²SCAN single point with band energies (18 atoms, 36 k-points, bands at 1 k-point, spin-polarised): 22 s on 4 vCPUs (AMD EPYC).", "HSE06 single point with band energies (18 atoms, 36 k-points, bands at 2 k-points, spin-polarised): 96 s on 16 vCPUs (AMD EPYC).", "HSE06 single point, 2 runs (4 k-points, spin-polarised, cell with vacuum): 9.4 min (54 atoms) and 23 min (72 atoms) on 16 vCPUs (AMD EPYC).", "HSE06 single point, with its SCF unconverged, 2 runs (36 atoms, 9 k-points, spin-polarised, cell with vacuum): 7.6 to 11 min each on 16 vCPUs (AMD EPYC).", "HSE06 single point, with its SCF unconverged (54 atoms, 4 k-points, spin-polarised, cell with vacuum): 22 min on 32 vCPUs (AMD EPYC).", "HSE06 single point, 2 runs (36 atoms, 9 k-points, spin-polarised, cell with vacuum): 2.1 to 2.3 h each on 16 vCPUs (AMD EPYC).", "HSE06 single point (54 atoms, 4 k-points, spin-polarised, cell with vacuum): 4.3 h on 32 vCPUs (AMD EPYC).", "r²SCAN single point, 2 runs (spin-polarised, cell with vacuum): 74 s (54 atoms, 4 k-points) and 8.4 min (90 atoms, 12 k-points) on 16 vCPUs (AMD EPYC).", "r²SCAN single point with band energies (90 atoms, 12 k-points, bands at 17 k-points, spin-polarised, cell with vacuum): 14 min on 16 vCPUs (AMD EPYC).", "Together these used 307 vCPU-hours.", "These runs were for 6 cuts of its faces together."]}}